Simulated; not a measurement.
{"formula": "Pd6SnTe2", "space_group": "I4mm", "property": "electric field gradients and quadrupole couplings", "method": {"name": "r²SCAN", "program": "our DFT code", "known_error": "In our tests on 74 crystals, 83 quadrupole couplings of various elements lay typically 10% from the measured ones, and within 25% four times in five, though small ones can be far off."}, "notes": ["The gradients are for atoms at rest. Vzz is the tensor's principal value of largest size. A coupling is the size of eQVzz/h, for the isotope's tabulated quadrupole moment Q (Stone, IAEA, INDC(NDS)-0833, 2021). A site's number counts its element's sites in the structure's order.", "Spin–orbit coupling is left out, which can move the gradients at and beside Sn and Te. In our tests it moved some heavy elements' by next to nothing, and Bi's in Bi₂Se₃ by over half."], "caution": "Some of these results are doubtful; see the notes after them.", "structure": {"cell": {"a": 4.051, "c": 20.812}, "sites": [["Pd", "2a", 0, 0, 0], ["Pd", "2a", 0, 0, 0.3009], ["Pd", "4b", 0, 0.5, 0.094], ["Pd", "4b", 0, 0.5, 0.4053], ["Sn", "2a", 0, 0, 0.4981], ["Te", "2a", 0, 0, 0.1752], ["Te", "2a", 0, 0, 0.8169]], "relaxed_in": "r²SCAN", "starting_structure": "a calculated one from the Alexandria database"}, "values": {"sites": {"Pd1": {"Vzz_1e21_V_per_m2": -6.6, "asymmetry": 0.0, "Vzz_axis": "along c", "isotope": "105Pd", "quadrupole_coupling_size_MHz": 105, "highest_NQR_line_MHz": 31.6}, "Pd2": {"Vzz_1e21_V_per_m2": -5.21, "asymmetry": 0.0, "Vzz_axis": "along c (towards a neighbouring Te)", "isotope": "105Pd", "quadrupole_coupling_size_MHz": 83.2, "highest_NQR_line_MHz": 24.9}, "Pd3": {"Vzz_1e21_V_per_m2": 3.35, "asymmetry": 0.43, "Vzz_axis": "along c", "isotope": "105Pd", "quadrupole_coupling_size_MHz": 53.4, "highest_NQR_line_MHz": 15.5}, "Pd4": {"Vzz_1e21_V_per_m2": 4.34, "asymmetry": 0.15, "Vzz_axis": "along c", "isotope": "105Pd", "quadrupole_coupling_size_MHz": 69.3, "highest_NQR_line_MHz": 20.7}, "Sn": {"Vzz_1e21_V_per_m2": -3.33, "asymmetry": 0.0}, "Te1": {"Vzz_1e21_V_per_m2": 0.07, "asymmetry": 0.0}, "Te2": {"Vzz_1e21_V_per_m2": -6.4, "asymmetry": 0.0}}}, "ground_state": {"method": "r²SCAN", "program": "our DFT code", "energy_above_hull_meV_per_atom": 16, "magnetic_order": "none"}, "notes_on_the_results": {"notes": ["By Löwdin's projections, Pd1's d orbitals hold 9.38 electrons, and dxy + dx²−y² − (dxz + dyz)/2 − dz² is −0.05, with z along the axis of Vzz; Pd2's d orbitals hold 9.42 electrons, and dxy + dx²−y² − (dxz + dyz)/2 − dz² is −0.02, with z along the axis of Vzz; Pd4's d orbitals hold 9.37 electrons, and dxy + dx²−y² − (dxz + dyz)/2 − dz² is +0.05, with z along the axis of Vzz. These counts move charge from anions to cations, so they compare only between sites with like neighbours, and to about 0.03 electron. A positive imbalance makes Vzz more positive, but uneven p orbitals, which aren't counted, often outweigh it.", "The gradient at Pd1, Pd2, Pd3 and Pd4 is what is left of large parts that cancel. In our repeats of gradients over 0.3 × 10²¹ V/m² that passed our other checks, our DFT code's and VASP's sizes differed by over a quarter at 3 of 36 sites of Pd and 12 of 55 of Pt.", "At Sn, Te1 and Te2, a coarser mesh of k-points may change the gradient by up to a quarter, or by 0.04 × 10²¹ V/m² where it is small."]}, "run_times": {"this_property": ["Our DFT code, r²SCAN single point with electric field gradients (9 atoms, 2,304 k-points): 23 s on 16 vCPUs (AMD EPYC).", "Our DFT code, r²SCAN single point with electric field gradients (9 atoms, 1,152 k-points): 53 s on 4 vCPUs (AMD EPYC).", "Our DFT code, r²SCAN single point (9 atoms, 576 k-points): 35 s on 4 vCPUs (AMD EPYC).", "Together these used 12 vCPU-minutes."]}}